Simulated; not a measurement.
{"material": "amorphous SiO₂/largely crystalline HfO₂ with an oxide layer of 75% Ti and 25% V", "family": "dipole layers between amorphous silica and largely crystalline hafnia", "design": {"dopant": "V", "codopant": "Ti", "share": 75}, "added_cations_1e14_per_cm2": {"Ti": 5.44, "V": 1.81}, "method": "Learned potentials made this structure. NEP89 quenched the two films, and PET-MAD relaxed them, and then, with every mass set to 25 u, melted the middle of the stack at 5000 K, held it at 3200 K for 4.5 ps, cooled it to 1400 K in 9 ps and then to 100 K, and relaxed it. r²SCAN at 500 eV (PAW, Γ point, dipole correction) then relaxed it for up to 12 steps, towards 0.12 eV/Å. Atoms tagged 0 stayed where the potentials put them, and those tagged 2 moved as one body. The undoped stacks' and crystalline oxides' values were calculated beforehand in the DFT code, with the same PAW files. A threshold shift is the vacuum step of a blank, which is the same stack with a layer of HfO₂, less this stack's.", "check_against_measurements": "This method missed its check: for six elements, differences between mean shifts were 0.32 V off, where 0.25 was allowed and predicting no change gives 0.44. That supports a large change's direction, and not its size. The other quantities are unchecked. Measured with Ti alone, in other stacks: about +0.25 V for 1 nm of its oxide (Maeng et al., Applied Physics Letters 96, 082905, 2010). No measured shift was compared for V.", "limits": "There is no silicon channel, gate metal or fixed charge, and the layer was put at the interface by hand. The potentials have no explicit long-range electrostatics. PET-MAD's energies favour large dipoles more than r²SCAN's do, so it probably exaggerates differences between layers. The slab's free faces can set its gap. The melt's height is fixed by an assumed volume for each oxide, which the added thickness mostly repeats.", "note": "This is one small glass. Its step scatters from glass to glass by 0.6 to 1.2 V, depending on the layer, so only the mean of many is a prediction. A state's shares are as the DFT code divides it among the atoms, and another division would give other shares.", "zero_of_the_shifts": "The blank only adds HfO₂ to HfO₂, which should shift nothing, yet its vacuum step lies 0.26 ± 0.05 V from that of the stack with no layer, for an unknown cause. So the zero of these shifts is unsure by about that much, and those from the blank were mostly more negative than the measured ones. This layer's mean shift is negative from the blank and positive from the stack with no layer, so the calculation doesn't show which way it moves a threshold.", "threshold_shift_of_all_cells_V": {"mean": -0.18, "standard_error": 0.066, "cells": 126, "mean_from_the_stack_with_no_layer": 0.095}, "r2SCAN": {"vacuum_step_hafnia_less_silica_eV": -2.101, "slab_gap_eV": 2.547, "highest_filled_state_shares": {"Si": 0.01, "O": 0.93, "Hf": 0.02, "Ti": 0.03, "V": 0.0}, "lowest_empty_state_shares": {"Si": 0.01, "O": 0.24, "Hf": 0.01, "Ti": 0.1, "V": 0.65}, "threshold_shift_V": -0.041, "largest_force_left_eV_per_angstrom": 0.086, "dopants": {"Ti": {"effective_coordination_number": 4.55, "oxygen_bond_angstrom": 1.881, "share_of_its_oxygens_on_Si": 0.17, "share_of_its_oxygens_on_Hf": 0.57}, "V": {"effective_coordination_number": 4.1, "oxygen_bond_angstrom": 1.73, "share_of_its_oxygens_on_Si": 0.33, "share_of_its_oxygens_on_Hf": 0.11}}, "Si_O_Si_bridges": 44, "oxygens_on_one_Si": 8, "O_O_bonds": 0}, "structure_from_the_learned_potentials": {"cell_angstrom": [10.5, 10.5, 29.0], "elements": "Si Si O O O Si O Si Si O O Si O O Si O O O O O O Si O O Si Si Si Si O O O Si O O O O Si O Si O O O O O Si O O O Si O O Si O Si O O Si O O O Si O Si O O O O O Si O Si O Hf O Hf O O O O O O O O O Hf Hf Hf Hf O O O O O O O Hf Hf Hf O O O O O Hf Hf O O O O Hf O Hf O O O Hf O Hf Hf O Hf O O Hf O O O O Hf Hf Hf O Hf O O O O O Hf O Hf O O O Ti O O O O O O O Ti O O O V Ti O O Ti Ti O O V Ti O O O", "tags": "1101001110111000010010110100001001100010000000110111110001011111001110111111111111212121212221121122212222212222121221221212122121211121211112221111111111111111111111111", "positions_angstrom": [[9.639, 6.843, 12.778], [5.756, 7.538, 9.438], [6.332, 1.3, 5.087], [6.364, 2.146, 13.321], [5.314, 8.679, 8.294], [4.929, 1.329, 5.941], [4.446, 1.858, 11.46], [8.104, 2.808, 10.09], [3.154, 8.575, 12.888], [9.841, 3.925, 6.814], [7.808, 1.265, 9.585], [8.693, 10.415, 9.869], [2.14, 5.671, 9.921], [1.359, 10.039, 5.334], [8.41, 9.022, 7.281], [3.289, 8.158, 5.514], [5.456, 6.79, 6.31], [8.28, 7.126, 11.965], [3.045, 9.826, 7.527], [9.927, 9.384, 6.852], [4.573, 6.517, 9.861], [8.284, 3.799, 7.276], [9.594, 2.653, 10.834], [7.594, 7.848, 18.268], [10.483, 0.13, 5.979], [0.621, 8.244, 14.747], [7.74, 1.018, 5.861], [6.879, 6.454, 7.005], [4.402, 2.863, 6.021], [0.426, 1.409, 6.849], [9.78, 8.154, 13.784], [3.821, 6.833, 6.293], [3.861, 0.31, 5.25], [4.307, 8.082, 13.939], [10.246, 0.404, 9.712], [8.003, 7.577, 6.676], [0.567, 2.962, 7.24], [3.082, 6.84, 7.771], [0.39, 1.874, 10.087], [7.867, 2.301, 6.848], [8.279, 9.181, 8.873], [9.19, 0.723, 5.108], [6.716, 6.516, 8.624], [3.444, 5.372, 5.666], [4.472, 10.071, 8.3], [1.948, 3.514, 6.666], [0.649, 6.791, 15.497], [1.858, 1.485, 10.772], [2.856, 9.693, 5.896], [10.315, 1.712, 15.542], [9.653, 5.538, 13.758], [3.437, 5.818, 8.96], [6.282, 8.254, 10.79], [10.332, 5.413, 15.249], [8.104, 3.951, 8.868], [0.556, 2.949, 8.858], [3.469, 4.04, 6.616], [2.905, 7.499, 11.681], [7.447, 10.14, 6.643], [1.77, 8.51, 13.68], [5.621, 2.809, 12.042], [3.279, 10.072, 12.218], [1.868, 6.285, 11.41], [2.593, 2.732, 13.952], [3.98, 4.497, 8.121], [5.157, 0.792, 7.474], [4.832, 4.125, 12.608], [8.394, 9.772, 11.316], [3.335, 0.735, 11.071], [7.414, 4.981, 6.58], [7.471, 8.546, 11.876], [0.646, 9.427, 15.79], [7.573, 6.51, 19.778], [5.924, 8.862, 16.158], [7.655, 1.346, 19.734], [4.081, 2.458, 18.666], [9.306, 7.93, 20.243], [7.407, 4.907, 18.102], [4.522, 7.788, 18.145], [2.114, 0.042, 19.403], [5.871, 5.489, 20.045], [9.345, 2.714, 20.217], [2.362, 9.586, 23.904], [5.907, 8.026, 20.257], [2.36, 2.902, 22.379], [2.316, 3.715, 18.506], [5.86, 8.151, 22.384], [9.198, 9.174, 18.539], [4.11, 6.748, 21.898], [6.215, 2.814, 20.119], [9.362, 9.583, 23.909], [7.61, 9.27, 22.092], [2.36, 1.526, 23.851], [0.515, 8.206, 18.291], [4.282, 0.036, 17.865], [4.112, 0.237, 23.476], [1.878, 9.651, 17.307], [9.481, 4.067, 18.346], [2.361, 6.777, 23.854], [0.611, 9.27, 22.089], [0.613, 6.749, 21.898], [7.57, 10.476, 18.217], [0.61, 4.02, 22.086], [5.86, 2.903, 22.379], [7.612, 0.236, 23.477], [2.358, 4.335, 23.905], [7.609, 6.75, 21.898], [9.3, 5.086, 16.491], [4.109, 1.499, 21.895], [7.611, 5.486, 23.478], [0.613, 1.498, 21.893], [9.361, 2.902, 22.378], [9.306, 5.463, 19.803], [5.862, 4.331, 23.908], [5.763, 0.17, 19.952], [4.11, 5.486, 23.48], [7.612, 1.498, 21.894], [5.905, 9.215, 18.404], [0.611, 5.486, 23.477], [9.361, 6.773, 23.852], [0.439, 1.302, 19.717], [4.111, 4.02, 22.091], [0.963, 5.213, 18.592], [9.361, 8.152, 22.383], [7.732, 6.961, 15.266], [4.114, 9.273, 22.088], [9.361, 1.522, 23.847], [0.563, 2.714, 18.196], [2.362, 8.153, 22.382], [3.886, 0.907, 19.853], [0.612, 0.237, 23.475], [2.382, 7.542, 20.242], [4.237, 6.773, 19.773], [8.714, 9.556, 16.254], [5.86, 9.58, 23.913], [3.531, 5.318, 14.668], [9.361, 4.333, 23.906], [2.21, 2.587, 20.262], [5.6, 3.985, 18.629], [8.46, 2.291, 17.892], [0.54, 6.81, 19.736], [5.862, 1.52, 23.846], [7.611, 4.02, 22.089], [5.858, 6.772, 23.854], [7.183, 5.462, 16.155], [6.832, 3.202, 11.027], [0.835, 4.168, 15.294], [10.45, 0.241, 17.887], [2.349, 0.896, 16.343], [7.05, 9.016, 13.366], [9.306, 0.086, 20.096], [7.057, 4.005, 15.063], [4.506, 7.624, 15.757], [5.496, 6.026, 16.368], [2.125, 5.016, 12.394], [3.798, 5.055, 18.784], [3.284, 4.293, 13.468], [1.544, 2.51, 15.454], [0.333, 6.733, 11.672], [3.992, 0.024, 9.769], [7.519, 8.725, 15.128], [9.123, 0.978, 16.602], [2.874, 3.226, 16.645], [7.562, 1.249, 15.492], [6.392, 2.346, 15.081], [4.103, 1.624, 16.766], [4.86, 1.361, 15.178], [5.709, 2.863, 16.868], [2.975, 8.293, 16.309]]}, "structure_after_r2SCAN": {"cell_angstrom": [10.5, 10.5, 29.0], "elements": "Si Si O O O Si O Si Si O O Si O O Si O O O O O O Si O O Si Si Si Si O O O Si O O O O Si O Si O O O O O Si O O O Si O O Si O Si O O Si O O O Si O Si O O O O O Si O Si O Hf O Hf O O O O O O O O O Hf Hf Hf Hf O O O O O O O Hf Hf Hf O O O O O Hf Hf O O O O Hf O Hf O O O Hf O Hf Hf O Hf O O Hf O O O O Hf Hf Hf O Hf O O O O O Hf O Hf O O O Ti O O O O O O O Ti O O O V Ti O O Ti Ti O O V Ti O O O", "tags": "1101001110111000010010110100001001100010000000110111110001011111001110111111111111212121212221121122212222212222121221221212122121211121211112221111111111111111111111111", "positions_angstrom": [[9.567, 7.012, 12.669], [5.735, 7.535, 9.426], [6.332, 1.3, 5.087], [6.215, 2.381, 13.258], [5.314, 8.679, 8.294], [4.929, 1.329, 5.941], [4.411, 1.903, 11.356], [8.08, 2.812, 10.064], [3.096, 8.669, 12.855], [9.841, 3.925, 6.814], [7.779, 1.283, 9.534], [8.662, 10.442, 9.84], [2.11, 5.726, 9.905], [1.359, 10.039, 5.334], [8.41, 9.022, 7.281], [3.289, 8.158, 5.514], [5.456, 6.79, 6.31], [8.167, 7.241, 11.922], [3.045, 9.826, 7.527], [9.927, 9.384, 6.852], [4.564, 6.507, 9.866], [8.284, 3.799, 7.276], [9.557, 2.644, 10.824], [7.39, 8.098, 18.146], [10.483, 0.13, 5.979], [0.51, 8.434, 14.647], [7.74, 1.018, 5.861], [6.879, 6.454, 7.005], [4.402, 2.863, 6.021], [0.426, 1.409, 6.849], [9.712, 8.334, 13.644], [3.821, 6.833, 6.293], [3.861, 0.31, 5.25], [4.214, 8.159, 13.937], [10.218, 0.412, 9.695], [8.003, 7.577, 6.676], [0.567, 2.962, 7.24], [3.082, 6.84, 7.771], [0.357, 1.878, 10.076], [7.867, 2.301, 6.848], [8.279, 9.181, 8.873], [9.19, 0.723, 5.108], [6.716, 6.516, 8.624], [3.444, 5.372, 5.666], [4.472, 10.071, 8.3], [1.948, 3.514, 6.666], [0.506, 6.996, 15.429], [1.823, 1.498, 10.756], [2.856, 9.693, 5.896], [10.124, 1.93, 15.367], [9.563, 5.717, 13.661], [3.427, 5.819, 8.957], [6.189, 8.328, 10.763], [10.212, 5.612, 15.157], [8.104, 3.951, 8.868], [0.556, 2.949, 8.858], [3.469, 4.04, 6.616], [2.847, 7.603, 11.639], [7.447, 10.14, 6.643], [1.702, 8.651, 13.626], [5.519, 2.931, 11.902], [3.275, 10.161, 12.219], [1.781, 6.42, 11.344], [2.396, 2.814, 13.78], [3.98, 4.497, 8.121], [5.157, 0.792, 7.474], [4.643, 4.241, 12.325], [8.323, 9.858, 11.301], [3.303, 0.768, 11.027], [7.414, 4.981, 6.58], [7.364, 8.658, 11.836], [0.477, 9.644, 15.66], [7.367, 6.763, 19.645], [5.747, 9.14, 16.089], [7.437, 1.612, 19.592], [3.871, 2.71, 18.534], [9.091, 8.194, 20.11], [7.227, 5.141, 17.987], [4.384, 7.981, 17.979], [1.884, 0.3, 19.302], [5.654, 5.752, 19.899], [9.138, 2.992, 20.083], [2.14, 9.855, 23.763], [5.669, 8.296, 20.125], [2.138, 3.171, 22.238], [2.105, 3.955, 18.338], [5.638, 8.42, 22.243], [8.988, 9.431, 18.404], [3.888, 7.017, 21.757], [6.004, 3.092, 19.975], [9.14, 9.851, 23.768], [7.388, 9.539, 21.951], [2.138, 1.795, 23.71], [0.299, 8.458, 18.162], [4.041, 0.25, 17.775], [3.89, 0.506, 23.335], [1.679, 9.882, 17.189], [9.287, 4.315, 18.241], [2.139, 7.045, 23.713], [0.389, 9.538, 21.948], [0.392, 7.018, 21.756], [7.34, 10.72, 18.105], [0.388, 4.288, 21.945], [5.639, 3.172, 22.238], [7.39, 0.504, 23.336], [2.136, 4.604, 23.764], [7.387, 7.019, 21.757], [9.145, 5.297, 16.374], [3.888, 1.768, 21.754], [7.389, 5.755, 23.336], [0.391, 1.767, 21.752], [9.139, 3.171, 22.237], [9.098, 5.734, 19.682], [5.64, 4.6, 23.767], [5.545, 0.452, 19.84], [3.888, 5.755, 23.339], [7.39, 1.767, 21.753], [5.699, 9.483, 18.308], [0.39, 5.754, 23.336], [9.139, 7.042, 23.711], [0.224, 1.56, 19.577], [3.889, 4.289, 21.95], [0.755, 5.452, 18.491], [9.139, 8.421, 22.242], [7.592, 7.203, 15.194], [3.892, 9.541, 21.946], [9.139, 1.791, 23.706], [0.361, 2.958, 18.044], [2.14, 8.421, 22.241], [3.662, 1.173, 19.728], [0.39, 0.506, 23.334], [2.173, 7.796, 20.094], [4.02, 7.016, 19.625], [8.542, 9.794, 16.164], [5.638, 9.849, 23.772], [3.521, 5.239, 14.564], [9.14, 4.602, 23.765], [1.996, 2.857, 20.118], [5.383, 4.253, 18.482], [8.277, 2.525, 17.77], [0.328, 7.066, 19.598], [5.64, 1.789, 23.705], [7.39, 4.289, 21.948], [5.636, 7.04, 23.713], [7.031, 5.687, 16.05], [6.786, 3.244, 10.947], [0.724, 4.379, 15.226], [10.252, 0.493, 17.759], [2.154, 1.12, 16.229], [6.895, 9.177, 13.298], [9.088, 0.358, 19.96], [6.893, 4.236, 14.976], [4.367, 7.847, 15.782], [5.329, 6.213, 16.304], [1.941, 5.208, 12.413], [3.576, 5.306, 18.639], [3.155, 4.351, 13.302], [1.36, 2.685, 15.295], [0.245, 6.908, 11.546], [3.965, 0.012, 9.759], [7.325, 8.958, 15.067], [8.95, 1.227, 16.463], [2.706, 3.422, 16.498], [7.373, 1.452, 15.387], [6.216, 2.572, 15.001], [3.903, 1.855, 16.652], [4.667, 1.611, 15.063], [5.532, 3.074, 16.765], [2.788, 8.524, 16.234]]}, "run_times": ["melt and quench of 2 cells with the learned potential PET-MAD, 64 runs (169 atoms): 1,965 to 6,290 s each on 4 vCPUs (AMD EPYC, Intel Xeon).", "r²SCAN relaxation, 128 runs (169 atoms): 113 to 1,026 s each on 16 vCPUs (AMD EPYC, Intel Xeon).", "HSE06 single point, 4 runs (169 atoms): 698 to 1,092 s each on 16 vCPUs (AMD EPYC, Intel Xeon)."]}